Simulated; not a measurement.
{"formula": "MgWO4", "space_group": "P2/c", "property": "surface energy and band edges", "of": {"face": "(1 1 0)", "termination": "2 O, with MgW at 0.23 Å beneath it as cut"}, "method": {"name": "r²SCAN on a slab, with HSE06 for the band edges that are marked so", "program": "dft", "known_error": "In our tests on ten faces, ionisation energies were on average 0.4 eV off in HSE06 and 0.8 in r²SCAN, and up to 1.1 and 1.7 too low (MgO), and seven faces' affinities 0.3 and 0.4 eV off on average, and up to 0.9 and 1.2; the surface energy is untested."}, "notes": ["The band edges are the crystal's own, and leave out the face's states in the gap.", "The cut breaks 11.0 Mg–O (2.07 to 2.16 Å) and 11.0 W–O (1.90 to 2.14 Å) bonds per nm², for the two new faces together.", "The slab is bare and stoichiometric. A learned potential (PET-OMat) chose its cut and starting positions, from which r²SCAN relaxed it, with its middle held. A reconstruction may have been missed.", "The values leave out spin–orbit coupling.", "The remaining notes are on the crystal's structure and ground state.", "In a wide-gap oxide of Ti, V, Nb, Ta, Mo or W, the gap in r²SCAN is typically 0 to 15% below the measured edge of absorption, by our tests."], "caution": "The crystal's structure or ground state is in some doubt; see the notes after the results.", "structure": {"cell": {"a": 4.685, "b": 5.687, "c": 4.923, "beta": 90.5}, "sites": [["Mg", "2e", 0, 0.1712, 0.25], ["W", "2f", 0.5, 0.6827, 0.25], ["O", "4g", 0.243, 0.1229, 0.5995], ["O", "4g", 0.284, 0.3925, 0.0634]], "relaxed_in": "r²SCAN", "starting_structure": "a measured one from the Crystallography Open Database", "slab": {"atoms": 60, "thickness_A": 18.1, "surface_cell": {"a": 4.92, "b": 7.37, "gamma": 89.7}}}, "values": {"surface_energy_J_per_m2": 0.96, "ionisation_energy_eV": 7.68, "electron_affinity_eV": 3.88, "ionisation_energy_hse06_eV": 8.45, "electron_affinity_hse06_eV": 3.57, "gap_at_face_eV": 3.67, "filled_surface_states_above_valence_top_eV": 0.13, "tensile_surface_stress_averaged_over_directions_N_per_m": 1.3, "outer_atoms_move_out_from_slab_middle_A": {"O": {"least": 0.34, "greatest": 0.5}}}, "ground_state": {"method": "r²SCAN", "program": "dft", "energy_above_hull_meV_per_atom": 0, "magnetic_order": "none"}, "notes_on_the_results": {"notes": ["Another cut of this face gives 1.03 J/m².", "The remaining notes are on the crystal's structure and ground state.", "Only estimates put some other structures of this formula higher, so one may still be lower. They rest partly on a stored DFT result in the DFT code's r²SCAN, and partly on a structure that a learned potential relaxed, and DFT didn't."]}, "run_times": {"this_property": ["The learned potential PET-OMat, first guess at the structure, which DFT may not use (12 atoms): 7 s on 4 vCPUs (Intel Xeon).", "The learned potential PET-OMat, screening and relaxations of candidate slabs, 3 runs (at most 128 atoms): from 65 s (1 face) to 9.6 min (14 faces) on 16 vCPUs, summing to 12 min.", "r²SCAN relaxation in a fixed cell, 8 runs (cell with vacuum): from 25 s (36 atoms, 16 k-points, 4 steps) to 3.2 min (36 atoms, 12 k-points, 8 steps) on 16 vCPUs, summing to 11 min.", "r²SCAN single point, 8 runs: from 12 s (12 atoms, 5×5×5 k-mesh) to 45 s (24 atoms, 25 k-points, cell with vacuum) on 4 vCPUs (Intel Xeon), summing to 3.4 min.", "r²SCAN single point, 7 runs (cell with vacuum): from 9 s (36 atoms, 15 k-points) to 25 s (60 atoms, 15 k-points) on 16 vCPUs (AMD EPYC), summing to 1.9 min.", "r²SCAN single point with band energies, 4 runs (cell with vacuum): from 19 s (36 atoms, 25 k-points, bands at 38 k-points) to 56 s (60 atoms, 15 k-points, bands at 29 k-points) on 16 vCPUs (AMD EPYC), summing to 2.7 min.", "r²SCAN single point with band energies, 2 runs (12 atoms, bands at 1 k-point): 5 s (48 k-points) and 6 s (54 k-points) on 4 vCPUs (Intel Xeon).", "HSE06 single point with band energies (12 atoms, 48 k-points, bands at 4 k-points): 82 s on 16 vCPUs (Intel Xeon).", "HSE06 single point, 4 runs (cell with vacuum): from 37 s (24 atoms, 9 k-points) to 3.5 min (36 atoms, 6 k-points) on 16 vCPUs (AMD EPYC), summing to 9.4 min.", "Together these used 11 vCPU-hours.", "These runs were for 4 cuts of its faces together."]}}